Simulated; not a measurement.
{"formula": "AgI4", "space_group": "P1", "property": "Bader charges", "method": {"name": "r²SCAN+rVV10, with Bader's analysis of the density", "program": "our DFT code", "known_error": "In our tests on over 100 crystals, our DFT code's and VASP's mean charges of an element differed by 0.01 e in the median, and by about 0.3 e at most, in perchlorates, where our DFT code's match a calculation with all the electrons."}, "notes": ["Sites are numbered by element in the order of the structure's list, and are given only where an element's atoms differ by 0.05 e or more.", "A Bader charge is not an oxidation state: in a salt it's usually smaller, and in an alloy it also counts how the atoms share the space.", "Our own script averages the atoms' charges, and gives any maximum of the density on a bond between two like atoms of a non-metal or metalloid to those atoms.", "The values leave out spin–orbit coupling.", "The remaining notes are on the crystal's structure and ground state.", "r²SCAN+rVV10 puts Cu's and Ag's filled d levels too high, so such a compound's gap is typically 1 to 2 eV too narrow, and can close.", "With spin–orbit coupling a gap in r²SCAN+rVV10 is usually too narrow, so it needn't be nearer the real one than the gap without."], "caution": "The crystal's structure or ground state is in some doubt; see the notes after the results.", "structure": {"cell": {"a": 4.486, "b": 7.81, "c": 11.791, "alpha": 79.81, "beta": 71.98, "gamma": 85}, "sites": [["Ag", "1a", 0, 0, 0], ["Ag", "1a", 0.1752, 0.8215, 0.5138], ["I", "1a", 0.127, 0.6956, 0.8912], ["I", "1a", 0.5178, -0.1193, 0.6655], ["I", "1a", 0.2597, 0.4726, 0.4743], ["I", "1a", 0.8764, 0.3377, 0.7101], ["I", "1a", 0.495, 0.2117, 0.9671], ["I", "1a", 0.7302, 0.5283, 0.1366], ["I", "1a", 0.8772, 0.8184, 0.2445], ["I", "1a", 1.0293, 1.097, 0.35]], "relaxed_in": "r²SCAN+rVV10", "starting_structure": "a calculated one from the Alexandria database"}, "values": {"mean_charges_e": {"Ag": 0.35, "I": -0.09}, "charges_of_unlike_sites_e": {"I1": 0.06, "I2": -0.15, "I3": -0.16, "I4": 0.02, "I5": -0.23, "I6": -0.11, "I7": 0.04, "I8": -0.16}, "mean_basin_volumes_Å3": {"Ag": 23.5, "I": 42.4}}, "ground_state": {"method": "r²SCAN+rVV10", "program": "our DFT code", "energy_above_hull_meV_per_atom": 16, "magnetic_order": "none"}, "notes_on_the_results": {"notes": ["The remaining notes are on the crystal's structure and ground state.", "The crystal's relaxation moved far from the starting structure."]}, "run_times": {"this_property": ["Our DFT code, r²SCAN+rVV10 single point with Bader charges (10 atoms, 108 k-points): 49 s on 16 vCPUs (Intel Xeon)."]}}